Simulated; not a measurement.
{"formula": "Rb4MgCl6", "space_group": "R-3c", "property": "refractive index and optical absorption", "method": {"name": "r²SCAN+rVV10 by independent particles, moved to HSE06's gap, without excitons, local fields, phonons or spin–orbit coupling", "program": "dft", "known_error": "In our tests on 54 crystals with direct gaps over 1.2 eV, it missed the refractive index measured below the gap by 3% on average, while Abbe numbers were about a quarter too high, and absorption near the edge was often only half the measured."}, "notes": ["The onsets rest on HSE06's gap, which is too narrow in such halides, and leave out excitons, which lower a real edge and so take back part of that error. In our tests on five, that gap lay from 1.5 eV under the measured edge of absorption to 0.3 above it.", "The remaining notes are on the crystal's structure and ground state.", "The gap of a halide in r²SCAN+rVV10 is typically 25 to 35% too narrow, by our tests."], "structure": {"cell": {"a": 12.202, "c": 15.452}, "sites": [["Rb", "6a", 0, 0, 0.25], ["Rb", "18e", 0.3688, 0, 0.25], ["Mg", "6b", 0, 0, 0], ["Cl", "36f", 0.0245, 0.1813, 0.405]], "relaxed_in": "r²SCAN+rVV10", "starting_structure": "a calculated one from the Alexandria database"}, "values": {"refractive_index_at_long_wavelengths": 1.6, "electronic_permittivity": 2.55, "refractive_index_at_589_nm": 1.61, "refractive_index_at_589_nm_by_polarisation": {"across c": 1.61, "along c": 1.62}, "birefringence_at_long_wavelengths": 0.008, "birefringence_at_589_nm": 0.009, "abbe_number": 52, "onset_of_direct_absorption_at_1_per_μm_eV": 6.29, "onset_above_band_gap_eV": 0.05, "onset_of_direct_absorption_at_10_per_μm_eV": 7.17, "direct_absorption_at_589_nm_per_μm": 0, "efficiency_of_an_ideal_solar_cell_0.5_μm_thick_by_direct_absorption_percent": 0.0}, "ground_state": {"method": "r²SCAN+rVV10", "program": "dft", "energy_above_hull_meV_per_atom": 0, "magnetic_order": "none"}, "notes_on_the_results": {"notes": ["Every transition is moved up by 0.80 eV, which makes the least direct gap 6.26 eV, as in HSE06. That is also its band gap, to within 0.02 eV.", "The transition across r²SCAN+rVV10's least direct gap, at Γ, is allowed: its Kane energy 2|p|²/m is 3.87 eV, as a mean over polarisations (5.8 across c and 0.00 along c). That is summed over the 4 transitions within about 0.03 eV of the lowest. Another strong transition lies only 0.11 eV higher, and isn't counted.", "Some polarisation reaches 1 per μm at 6.28 eV, and at 6.38 eV all of them do, a spread of 0.10 eV. By axis, it is first reached at 6.28 eV across c and 6.38 eV along c.", "Up to 13 eV, the mean ε₂, smoothed by 0.1 eV, has a peak of 3.9 at 10.3 eV."]}, "run_times": {"this_property": ["HSE06 single point with band energies (22 atoms, 3×3×3 k-mesh, bands at 4 k-points): 38 s on 32 vCPUs (AMD EPYC).", "r²SCAN+rVV10 single point with independent-particle optics (22 atoms, 32 k-points, 116 empty bands, k·p interpolation between the k-points): 54 min on 4 vCPUs (AMD EPYC 7R43).", "r²SCAN+rVV10 single point with independent-particle optics (22 atoms, 32 k-points, 1 k-point for the optics, 64 empty bands): 28 s on 16 vCPUs (Intel Xeon).", "Together these used 4.1 vCPU-hours."]}}